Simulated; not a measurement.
{"formula": "Sr2Zn2O2SeS", "space_group": "P3m1", "property": "point defect", "of": {"defect": "N on O's site", "site": ["O", "1c", "2/3", "1/3", 0.4257]}, "method": {"name": "HSE06 supercell at one k-point, with the atoms held where r²SCAN left them after a search in PBEsol, and corrected for its size", "program": "VASP 6.6.1, with our DFT code for the band gap and the permittivities, and pydefect 0.10.1 for the correction"}, "notes": ["Charges from +1 to −1 were calculated, in a supercell of 56 atoms whose images lie 10.5 Å apart. There, at one mean-value k-point, away from Γ, VASP relaxed twelve defect structures with PBEsol, and then, with r²SCAN, the best at each charge that the defect held. A relaxation stops, often at its first step in the second functional, once it is predicted to gain under 4 meV more in the first or 8 meV in the second, and that gain is counted. One that runs out of steps may have up to 50 meV left. The size correction (after Kumagai and Oba) uses a static permittivity of 9.2 to 10.9 by axis. Of two sites it is on the one that is lowest at a charge of −1, by 0.04 eV in PBEsol. Its other charges were started only there, and on another site its levels may differ.", "Each charge's spin was chosen at a k-point that splits degenerate levels, and in PBEsol unless another came close there, so a higher one may be the true one. Only the nearest neighbours are listed, so longer bonds may be left out.", "The remaining notes are on the crystal's structure and ground state.", "The gap in r²SCAN is typically 20 to 30% too narrow, by our tests."], "caution": "Some of these results are doubtful; see the notes after them.", "values": {"host_band_gap_eV": 3.1, "stable_charges": [1, 0, -1], "transition_levels": [{"charges": "+1/0", "above_valence_band_eV": 0.28, "below_conduction_band_eV": 2.82}, {"charges": "0/-1", "above_valence_band_eV": 1.76, "below_conduction_band_eV": 1.34}]}, "structure": {"cell": {"a": 3.968, "c": 11.684}, "sites": [["Sr", "1a", 0, 0, 0], ["Sr", "1b", "1/3", "2/3", 0.4887], ["Zn", "1c", "2/3", "1/3", 0.2643], ["Zn", "1c", "2/3", "1/3", 0.7754], ["O", "1c", "2/3", "1/3", 0.4257], ["O", "1c", "2/3", "1/3", 0.9369], ["Se", "1a", 0, 0, 0.6931], ["S", "1b", "1/3", "2/3", 0.1945]], "relaxed_in": "r²SCAN", "starting_structure": "a calculated one from the Open Quantum Materials Database"}, "ground_state": {"method": "r²SCAN", "program": "our DFT code", "energy_above_hull_meV_per_atom": 3, "magnetic_order": "none"}, "notes_on_the_results": {"notes": ["VASP then ran HSE06 on three of the defect's structures and on the perfect cell, with the atoms held. Those are the states that were stable in r²SCAN or might become so, and the hybrid hasn't tested any other charge. The valence-band top is the perfect cell's highest level, moved by r²SCAN's step from its k-point to the true top, and the gap of 3.1 eV is HSE06's by our DFT code.", "As the Fermi level rises through the gap, the defect's charge goes from +1 to 0, then −1. (+1/0) lies 0.28 eV above the valence-band top and 2.82 eV below the conduction-band bottom. (0/−1) lies 1.76 eV above the valence-band top and 1.34 eV below the conduction-band bottom.", "Counting from the valence-band top, the study from r²SCAN's energies, in the same gap, has (+1/0) at 0.27 eV; (0/−1) at 1.69 eV.", "At a charge of −1, it has 1 Zn at 1.84 Å and 3 Sr at 2.39 Å, where O had 1 Zn at 1.89 Å and 3 Sr at 2.41 Å. At a charge of 0, with one unpaired electron and 86% of the atoms' spin on one N, it has 1 Zn at 1.89 Å and 3 Sr at 2.45 to 2.52 Å, where O had 1 Zn at 1.89 Å and 3 Sr at 2.41 Å. At a charge of +1, with two unpaired electrons and 85% of the atoms' spin on one N, it has 1 Zn at 1.94 Å and 3 Sr at 2.62 Å, where O had 1 Zn at 1.89 Å and 3 Sr at 2.41 Å.", "HSE06 often makes so wide a gap too narrow, by a few tenths of an eV or, in the widest, by over 2 eV, so levels may lie further from one edge or both than is given, and one just inside the true gap may be missed."], "on_the_method": {"known_error": "Only two deep acceptors' levels were checked, which were 0.06 and 0.13 eV deeper than measured."}}, "run_times": {"this_property": ["Our DFT code, r²SCAN single point (8 atoms, 72 k-points): 7 s on 4 vCPUs (AMD EPYC).", "Our DFT code, HSE06 single point (8 atoms, 72 k-points): 36 s on 16 vCPUs (AMD EPYC).", "Our DFT code, r²SCAN single point with band energies (8 atoms, 144 k-points, bands at 4 k-points): 7 s on 4 vCPUs (AMD EPYC).", "Our DFT code, r²SCAN DFPT Γ-point phonons, permittivity and Born charges with their ground state (8 atoms, 144 k-points, further k-points of its own for the field's response): 40 s on 16 vCPUs (AMD EPYC).", "pydefect, finite-size charge corrections, 13 runs: 2 to 3 s each on 4 vCPUs, summing to 31 s.", "Its runs, timed or not, include those on the perfect crystal, and the semilocal search for the defect's structures."]}}